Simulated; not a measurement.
{"material": "amorphous Ge₃₉Te₆₁", "family": "selector and phase-change alloys", "design": {"base": "Te", "second": "Ge", "second_percent": 39, "third": null, "third_percent": 0, "fourth": null, "fourth_percent": 0}, "nominal_atomic_percent": {"Ge": 39.0, "Te": 61.0}, "method": "One cell of this glass, which learned potentials quenched from the melt and DFT then relaxed. One cell's values scatter about the glass's. The melts were cooled under a load, which was chosen to bring six trial glasses near their measured densities. So fast a quench leaves more disorder than a real glass has, and the composition may really crystallise or unmix. VASP then calculated the cells in r²SCAN+rVV10 at one k-point, without spin. A cell counts as relaxed if no force is over 0.15 eV/Å. A learned potential proposes how the ions follow a strain or a field, and directions in which it slides are pinned. That can leave one cell's modulus a fifth too high. The moduli are Voigt's averages, an upper bound. Neighbours are counted within 0.4 Å of the sum of their covalent radii but not across four-membered rings, and their means are over the atoms. The mean bond length averages each kind of bond's median. The formation energy is from the elements' crystals and molecules, whose runs had their own cutoff and k-meshes, with no correction. The electrons' responses are plain r²SCAN's. The spectrum is of independent electrons on a finer mesh, with the empty bands raised by HSE06's shift. Tauc's line is fitted where α is 100,000 to 400,000 per cm. The index is at 1550 nm, from that spectrum alone. The index leaves out the defects' absorption, below the Tauc gap or under 0.25 eV in r²SCAN. A nearly gapless cell's index can be a fifth from the others'.", "check_against_measurements": {"summary": "Against measurements on chalcogenide films and glasses, this method's mean error, and its root-mean-square error in a change, were: density 3% low and 4% (32 cases, and 1 with no value); Young's modulus 14% low and 20% (32 cases); index 7% high and 11% (18 cases); dielectric constant κ 4% high and 24% (8 cases, and 2 with no value); Tauc gap 22% low and 29% (27 cases). Over amorphous materials of all sorts, they were 1% high and 2% for 50 bond lengths, and 1% high and 13% for 53 coordination numbers. Between like materials the Tauc gap did no better than predicting no change. There were too few cases to judge dielectric constant κ. No formation energy or thermal conductivity was compared.", "properties": {"density": {"bar": "met", "least_change_taken_as_resolved": "10%"}, "Young's modulus": {"bar": "missed, with an error in a change of 20%, against a bar of 13% and 44% for predicting no change", "least_change_taken_as_resolved": "22%"}, "refractive index": {"bar": "missed, with an error in a change of 11%, against a bar of 3.5% and 22% for predicting no change", "least_change_taken_as_resolved": "13%"}, "mean bond length": {"bar": "missed, with an error in a change of 2.7% among films, against a bar of 2% and 22% for predicting no change", "least_change_taken_as_resolved": "4%"}, "mean coordination number": {"bar": "missed, with an error in a change of 13% (15% among films), against a bar of 10% and 69% for predicting no change", "least_change_taken_as_resolved": "17%"}}, "failed": {"Tauc gap, between like materials": "an error in a change of 29%, against a bar of 9% and 24% for predicting no change"}}, "atoms_in_the_cell": {"Ge": 39, "Te": 61}, "density_g_per_cm3": 5.475, "youngs_modulus_gpa": 24.998, "mean_coordination": 2.9, "mean_bond_length_angstrom": 2.707, "formation_energy_ev_per_atom": 0.061, "refractive_index": 4.726, "tauc_gap_ev": 0.42, "bulk_modulus_gpa": 18.843, "shear_modulus_gpa": 9.773, "hse06_gap_between_levels_at_gamma_ev": 0.657, "failures": ["It gave no response to a field. Its ε∞ was very uneven or far too large, as a level in the gap can make it, and is left out."], "structure_from_the_learned_potential": {"cubic_cell_side_angstrom": 14.67, "positions_angstrom": {"Ge": [[7.549, 2.191, 11.385], [1.131, 13.692, 10.66], [6.407, 5.278, 1.466], [3.255, 0.33, 4.129], [11.076, 9.434, 5.145], [2.84, 8.541, 1.029], [9.014, 0.576, 5.836], [7.845, 6.34, 11.545], [14.311, 2.148, 11.801], [8.463, 13.216, 10.55], [10.01, 7.692, 1.917], [2.431, 11.183, 4.035], [7.261, 13.087, 14.278], [4.871, 11.036, 3.915], [12.586, 10.345, 1.362], [11.158, 12.903, 8.196], [12.912, 12.315, 12.207], [10.751, 12.854, 2.791], [10.756, 5.738, 7.954], [12.305, 1.059, 5.851], [12.784, 6.764, 14.506], [9.504, 8.989, 8.429], [13.596, 0.743, 0.33], [0.191, 3.76, 1.782], [4.57, 4.254, 9.179], [7.074, 2.021, 5.161], [12.66, 4.528, 1.072], [4.164, 14.618, 8.098], [3.842, 12.121, 0.629], [6.888, 11.295, 11.111], [1.168, 6.335, 9.108], [10.272, 9.233, 13.133], [6.868, 1.678, 2.642], [8.423, 4.256, 8.225], [13.421, 4.958, 4.827], [1.288, 9.25, 11.848], [4.639, 12.243, 7.216], [4.763, 8.367, 13.498], [0.143, 4.167, 8.316]], "Te": [[10.289, 7.326, 10.248], [9.153, 7.632, 6.256], [4.318, 1.799, 1.949], [2.41, 7.679, 7.311], [7.891, 4.394, 5.564], [12.704, 7.845, 2.385], [11.909, 2.579, 14.18], [14.479, 1.332, 2.739], [13.244, 14.653, 10.534], [7.903, 14.048, 2.046], [4.719, 0.035, 10.704], [1.951, 10.687, 14.194], [5.469, 9.244, 5.684], [9.063, 11.26, 4.517], [9.308, 4.002, 11.671], [10.547, 1.613, 7.712], [12.018, 13.39, 0.064], [1.25, 9.016, 3.388], [4.792, 14.158, 14.056], [7.338, 7.346, 2.798], [10.663, 0.787, 3.756], [7.306, 1.818, 8.821], [13.954, 7.759, 10.341], [9.871, 10.344, 1.066], [13.103, 9.635, 13.487], [4.654, 1.955, 6.328], [1.51, 0.154, 8.051], [13.135, 13.3, 6.313], [1.017, 5.394, 3.594], [1.141, 6.817, 14.279], [4.32, 11.48, 10.659], [2.071, 13.137, 2.315], [8.171, 3.392, 1.172], [4.542, 7.512, 3.699], [8.666, 12.806, 6.842], [10.492, 11.488, 11.197], [5.451, 13.427, 4.804], [13.129, 11.828, 3.648], [3.357, 5.116, 6.849], [11.308, 4.489, 3.352], [4.502, 4.446, 3.141], [8.705, 0.177, 12.681], [6.584, 6.097, 9.075], [9.975, 6.502, 14.233], [3.826, 8.482, 10.871], [7.257, 9.331, 12.818], [13.16, 6.726, 6.667], [14.38, 2.706, 5.97], [11.698, 10.245, 7.719], [5.776, 10.592, 1.524], [1.728, 4.016, 14.367], [5.552, 5.709, 13.645], [7.218, 10.117, 8.76], [0.309, 11.139, 10.081], [13.524, 5.382, 11.757], [5.077, 2.558, 12.104], [12.456, 3.906, 9.592], [1.148, 0.697, 13.62], [1.686, 2.475, 9.817], [2.917, 5.572, 10.963], [2.023, 11.825, 6.537]]}}, "structure_relaxed_by_dft": {"cubic_cell_side_angstrom": 14.766, "positions_angstrom": {"Ge": [[7.522, 2.406, 11.574], [0.933, 13.518, 10.508], [6.408, 5.069, 1.48], [3.244, 0.228, 4.063], [11.137, 9.523, 5.167], [3.171, 8.392, 0.85], [8.945, 0.531, 6.122], [7.987, 6.591, 11.384], [14.506, 1.976, 11.804], [8.79, 13.337, 10.52], [9.933, 7.92, 2.002], [2.405, 11.283, 3.761], [7.728, 13.245, 14.33], [4.821, 10.992, 3.856], [13.67, 10.145, 1.927], [10.963, 12.988, 8.37], [13.065, 12.662, 12.47], [10.876, 12.847, 2.941], [10.859, 5.754, 7.703], [12.218, 1.141, 6.412], [12.829, 6.852, 14.725], [9.485, 9.037, 8.39], [13.76, 0.821, 0.211], [0.204, 3.855, 1.828], [4.646, 4.24, 9.331], [7.062, 1.951, 5.265], [12.744, 4.651, 1.176], [4.02, 14.489, 7.961], [4.161, 12.141, 0.496], [6.897, 11.595, 11.03], [1.109, 6.21, 9.103], [10.767, 9.78, 13.808], [6.954, 1.554, 2.759], [8.421, 4.414, 8.302], [13.493, 5.09, 4.97], [1.31, 9.405, 11.453], [4.426, 12.126, 7.057], [4.591, 8.686, 13.099], [14.754, 3.988, 8.619]], "Te": [[10.388, 7.263, 10.045], [9.206, 7.667, 6.197], [4.418, 1.681, 1.93], [2.427, 7.445, 7.257], [7.902, 4.335, 5.608], [12.627, 7.795, 2.628], [12.279, 2.865, 14.078], [14.626, 1.372, 2.639], [13.218, 14.745, 10.457], [8.129, 14.137, 2.111], [4.73, 0.007, 10.447], [2.56, 10.536, 13.889], [5.294, 9.321, 5.79], [9.107, 11.289, 4.487], [9.285, 4.224, 11.912], [10.241, 1.641, 8.161], [11.948, 13.754, 14.748], [1.237, 9.145, 2.849], [5.208, 14.134, 13.998], [7.19, 7.222, 2.778], [10.752, 0.806, 4.207], [7.121, 2.1, 8.99], [14.068, 7.697, 10.386], [9.762, 10.572, 1.46], [13.547, 9.93, 14.003], [4.579, 1.827, 6.29], [1.366, 0.06, 8.01], [13.085, 13.438, 6.654], [1.039, 5.33, 3.776], [1.241, 6.88, 14.357], [4.274, 11.857, 10.449], [2.193, 13.19, 1.96], [8.272, 3.27, 1.317], [4.51, 7.39, 3.812], [8.524, 12.848, 7.001], [10.655, 11.562, 11.523], [5.406, 13.394, 4.767], [13.279, 11.934, 3.916], [3.427, 4.858, 6.943], [11.409, 4.462, 3.494], [4.533, 4.264, 3.204], [8.896, 0.351, 12.602], [6.496, 6.214, 9.084], [10.13, 7.009, 14.256], [3.879, 8.787, 10.524], [6.92, 9.983, 13.111], [13.28, 6.964, 6.705], [14.387, 2.837, 6.211], [11.662, 10.37, 7.773], [5.963, 10.595, 1.593], [1.893, 4.188, 14.632], [5.588, 5.526, 13.72], [7.166, 10.031, 8.901], [0.396, 11.038, 9.53], [13.376, 5.536, 12.13], [5.253, 2.924, 12.819], [12.456, 3.905, 9.863], [1.103, 0.314, 13.532], [1.757, 2.343, 9.815], [2.698, 5.275, 10.976], [1.808, 11.79, 6.233]]}}, "run_times": ["melt and quench on a learned NEP in LAMMPS, and an anneal on PET-MAD-S 1.6, 6 runs (100 atoms): 692 to 911 s each on 4 vCPUs (Intel Xeon).", "r²SCAN+rVV10 relaxation in VASP, 6 runs (100 atoms): 716 to 2,021 s each on 16 vCPUs (AMD EPYC, Intel Xeon).", "r²SCAN response to a field in VASP, 3 runs (100 atoms): 1,626 to 4,010 s each on 16 vCPUs (AMD EPYC, Intel Xeon).", "r²SCAN+rVV10 force constants in VASP, 3 runs (100 atoms): 577 to 1,192 s each on 16 vCPUs (AMD EPYC, Intel Xeon).", "r²SCAN+rVV10 elastic constants in VASP, 6 runs (100 atoms): 863 to 1,800 s each on 16 vCPUs (AMD EPYC, Intel Xeon).", "HSE06 levels in VASP, 4 runs (100 atoms): 159 to 262 s each on 16 vCPUs (AMD EPYC).", "r²SCAN optical spectrum in VASP, 4 runs (100 atoms): 444 to 688 s each on 16 vCPUs (AMD EPYC, Intel Xeon).", "r²SCAN response to a field in VASP, with no result: 112 s on 16 vCPUs (AMD EPYC)."]}